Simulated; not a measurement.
{"formula": "Tl2Pb3UTe6", "space_group": "C2/m", "property": "electric field gradients and quadrupole couplings", "method": {"name": "r²SCAN+rVV10", "program": "dft", "known_error": "In our tests on 74 crystals, none a known magnet or with a U, 83 quadrupole couplings lay typically 10% from the measured ones, but small ones can be far off, and in four salts with nearly degenerate d orbitals Fe's Mössbauer splittings were mostly 1.6 to 3 times too large."}, "notes": ["The gradients are for atoms at rest. Vzz is the tensor's principal value of largest size. A site's number counts its element's sites in the structure's order.", "Spin–orbit coupling is left out, which can move the gradients at and beside Tl, Pb, U and Te. In our tests it moved some heavy elements' by next to nothing, and Bi's in Bi₂Se₃ by over half.", "We haven't compared a gradient at Tl, Pb1 and Pb2 with measurement, so the known error doesn't cover it.", "The gradients are those of the magnetic state, whose order, uneven filling of the orbitals or slight distortion can give a site a gradient or an asymmetry that the structure's symmetry forbids. Where it makes a site's atoms differ, the largest is given.", "The remaining notes are on the crystal's structure and ground state.", "A partly filled 5f shell has several states in r²SCAN, and a calculation can end in one that is up to 0.1 eV per atom above the lowest, with another gap and another ranking of the magnetic orders.", "The ground state's moments on uranium are the spins alone, without the orbital moments that spin–orbit coupling brings. The real moments on uranium, and their order, may be quite different, or they may vanish.", "With moments on an open 5f shell, the gap in r²SCAN+rVV10 was typically one to two thirds of HSE06's in our tests, both without spin–orbit coupling, which may narrow them.", "r²SCAN+rVV10 can choose the wrong magnetic order, or give one to a crystal that really has none."], "caution": "The crystal's structure or ground state is in some doubt; see the notes after the results.", "values": {"sites": {"Tl": {"Vzz_1e21_V_per_m2": -0.87, "asymmetry": 0.71}, "Pb1": {"Vzz_1e21_V_per_m2": 23.6, "asymmetry": 0.28, "Vzz_axis": "towards a neighbouring Te"}, "Pb2": {"Vzz_1e21_V_per_m2": -6.91, "asymmetry": 0.65, "Vzz_axis": "at 81° to its shortest bond (to Te)"}, "U": {"Vzz_1e21_V_per_m2": null}, "Te1": {"Vzz_1e21_V_per_m2": -9.78, "asymmetry": 0.31}, "Te2": {"Vzz_1e21_V_per_m2": -9.02, "asymmetry": 0.41}}}, "structure": {"cell": {"a": 8.114, "b": 13.965, "c": 7.887, "beta": 109.97}, "sites": [["Tl", "4g", 0, 0.1687, 0], ["Pb", "2c", 0, 0, 0.5], ["Pb", "4h", 0, 0.3393, 0.5], ["U", "2b", 0, 0.5, 0], ["Te", "4i", 0.2709, 0, 0.2537], ["Te", "8j", 0.2348, 0.3466, 0.2434]], "relaxed_in": "r²SCAN+rVV10", "starting_structure": "a calculated one from the Alexandria database"}, "ground_state": {"method": "r²SCAN+rVV10", "program": "dft", "energy_above_hull_meV_per_atom": 17, "magnetic_order": "antiferromagnetic"}, "notes_on_the_results": {"notes": ["In 10²¹ V/m², Vzz comes out as +2.28 (asymmetry 0.41) at U. That isn't given as a value, since the f shell may be partly filled, and this calculation can't be relied on for which of its orbitals are filled.", "By Löwdin's projections, Pb1's p orbital along the axis of Vzz holds 0.51 electrons, and the two across it 0.62 each on average; Pb2's p orbital along the axis of Vzz holds 0.62 electrons, and the two across it 0.57 each on average. These counts move charge from anions to cations, so they compare only between sites with like neighbours, and to about 0.03 electron. In our tests an imbalance of under 0.2 electron followed the gradient poorly.", "The remaining notes are on the crystal's structure and ground state.", "The ground state's band edges weren't searched for again with spin–orbit coupling, so its gap with that may be too wide."]}, "run_times": {"this_property": ["r²SCAN+rVV10 single point with electric field gradients (24 atoms, 48 k-points, spin-polarised): 7.8 min on 32 vCPUs (AMD EPYC).", "r²SCAN+rVV10 single point (24 atoms, 48 k-points, spin-polarised): 49 min on 16 vCPUs (Intel Xeon).", "Together these used 17 vCPU-hours."]}}